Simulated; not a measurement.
{"formula": "Y5Mg4Pd", "space_group": "P4/mmm", "property": "surface energy and work function", "of": {"face": "(1 0 1)", "termination": "YMg, with YMg at 0.75 Å and YPd at 1.47 Å beneath it as cut"}, "method": {"name": "r²SCAN on a slab", "program": "dft", "known_error": "In our r²SCAN tests on four faces of Fe and Ni, work functions were 0.25 to 1.0 eV too low, and Fe's mean surface energy matched measurement; other magnets' are untested."}, "notes": ["The slab was started in the crystal's magnetic order, and no other was tried at the face.", "The surface stress is rough: in our test on one face of a metal, it went from 0.8 to 1.9 N/m with the mesh and the thickness.", "The cut breaks 22.1 Y–Mg (3.26 to 3.32 Å), 8.3 Y–Y (3.28 to 3.68 Å), 5.5 Mg–Mg (3.68 Å) and 5.5 Y–Pd (3.08 Å) bonds per nm², for the two new faces together.", "The slab is bare and stoichiometric. A learned potential (PET-OMat) chose its cut and starting positions, from which r²SCAN relaxed it, with its middle held. A reconstruction may have been missed, and no other thickness was tried."], "caution": "The crystal's structure or ground state is in some doubt; see the notes after the results.", "values": {"surface_energy_J_per_m2": 1.11, "work_function_eV": 3.17, "tensile_surface_stress_averaged_over_directions_N_per_m": 1.2, "outer_atoms_move_out_from_slab_middle_A": {"Mg": 0.13, "Y": -0.14}}, "structure": {"cell": {"a": 3.684, "c": 19.345}, "sites": [["Y", "1a", 0, 0, 0], ["Y", "2g", 0, 0, 0.2075], ["Y", "2g", 0, 0, 0.4153], ["Mg", "2h", 0.5, 0.5, 0.1041], ["Mg", "2h", 0.5, 0.5, 0.3092], ["Pd", "1d", 0.5, 0.5, 0.5]], "relaxed_in": "r²SCAN", "starting_structure": "a calculated one from the Alexandria database", "slab": {"atoms": 30, "thickness_A": 10.9, "surface_cell": {"a": 3.68, "b": 19.69, "gamma": 90.0}}}, "ground_state": {"method": "r²SCAN", "program": "dft", "energy_above_hull_meV_per_atom": 23, "magnetic_order": "ferromagnetic", "kind_of_order_is_decided_in_this_method": false}, "notes_on_the_results": {"notes": ["The remaining notes are on the crystal's structure and ground state.", "The magnetic order is undecided, since the lowest states are too close to rank with confidence. DFT often gives a metal weak moments that the real one lacks, so this one's may not be real."]}, "run_times": {"this_property": ["The learned potential PET-OMat, first guess at the structure, which DFT may not use (10 atoms): 11 s on 4 vCPUs (Intel Xeon).", "The learned potential PET-OMat, screening and relaxations of candidate slabs, 3 runs (at most 96 atoms): from 24 s (1 face) to 2.6 min (15 faces) on 16 vCPUs, summing to 3.9 min.", "r²SCAN relaxation in a fixed cell, 4 runs (spin-polarised, cell with vacuum): from 22 s (10 atoms, 100 k-points, 4 steps) to 3.6 min (30 atoms, 20 k-points, 4 steps) on 16 vCPUs, summing to 6.8 min.", "r²SCAN single point, 7 runs (spin-polarised): from 22 s (10 atoms, 900 k-points) to 9.4 min (30 atoms, 45 k-points, cell with vacuum) on 16 vCPUs, summing to 16 min.", "Together these used 7.1 vCPU-hours.", "These runs were for 4 cuts of its faces together."]}}